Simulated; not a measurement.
{"material": "P6/mmm YSi₂(10-10) on Pm-3m ScAl₃(100)", "family": "joints between two conductors", "design": {"substrate": "ScAl3", "film": "YSi2 P6/mmm", "fit": 1}, "method": "One abrupt interface between two stoichiometric slabs in vacuum, at 0 K, with the film strained to the substrate. Indices are on the axes of each space group's standard setting. Each crystal was relaxed beforehand in r²SCAN+rVV10 in VASP. The learned potential PET-MAD ranked its faces and endings, and with D3 chose the arrangement, and but for magnetic metals and some other magnets set the film's thinning and inner displacements and each slab's far face, which DFT holds as they are. r²SCAN+rVV10 in our DFT code (PAW, 480 eV, dipole correction) relaxed up to 6 Å on each side of the interface, and the same atoms of each slab alone, for up to three pairs of endings. The values are those of the pair with the highest work of separation less the cost of its two cuts, which is the potential's less what the bare slabs gain in DFT.", "check_against_measurements": {"summary": "The works were compared with published values for 30 pairs. The 6 pairs of solid elements, whose values rest on estimated surface energies, were 0.27 J/m² off (root mean square), but the 24 of a metal on a carbide, nitride or boride, mostly measured as liquid drops and then raised by 28% (the median by which the solid metals' calculated surface energies exceed their liquids' measured surface tensions), were 1.3 J/m² too high on average, and their differences hardly beat predicting none (1.15 against 1.26 J/m²). The work functions of 41 faces, nearly all of elements, were 0.31 eV off, and 0.11 eV too low on average. Works between other compounds, and the distance, are unchecked. About a fifth of the library was added after this comparison: most of its magnets, ordered alloys and semimetals, every crystal of over 24 atoms, and those with Pr, Nd or a noble gas.", "properties": {"work of separation": {"bar": "missed, with an error in a change of 1.18 J/m², against a bar of 0.45 and 1.44 for predicting no change", "least_change_taken_as_resolved": "1.45 J/m²"}, "contact potential": {"bar": "missed, with an error in a change of 0.41 eV, against a bar of 0.30 and 0.82 for predicting no change", "least_change_taken_as_resolved": "0.45 eV"}}}, "warnings": ["Nothing tests how far the two crystals would react in time, or whether this interface could be grown. Other faces, endings or oxygen contents can give very different values."], "substrate": {"formula": "ScAl3", "space_group": "Pm-3m", "lattice_lengths_A": [4.079, 4.079, 4.079], "face": "(100)", "cells_in_the_ending": 1, "outer_planes_before_relaxing": "ScAl, Al₂ at 2.0 Å", "on_the_relaxed_bare_face": "each element's outermost atom lies at a depth of 0.0 Å for Sc and 0.1 Å for Al", "bare_work_function_eV": 3.73}, "film": {"formula": "YSi2", "space_group": "P6/mmm", "lattice_lengths_A": [4.067, 4.067, 3.975], "face": "(10-10)", "cells_in_the_ending": 1, "outer_planes_before_relaxing": "Si, Y at 1.2 Å, Si at 2.3 Å", "on_the_relaxed_bare_face": "each element's outermost atom lies at a depth of 0.0 Å for Si and 1.1 Å for Y", "note": "The lattice lengths are the unstrained crystal's, and the bare levels the strained film's.", "bare_work_function_eV": 4.6}, "fit": "1 cell of YSi₂(10-10) on 1 of ScAl₃(100), with [1-210] along [010], in 16.6 Å² and 24 atoms; the film is strained by +2.6% and +0.3% in the plane and −1.0% along its normal", "values": {"work_of_separation_J_per_m2": 2.74, "shortest_distance_across_A": 2.61, "contact_potential_eV": 0.87}, "standard_errors": {}, "definitions": {"work_of_separation_J_per_m2": "The energy to part the interface into two relaxed slabs, with the film still strained.", "shortest_distance_across_A": "The shortest distance between an atom of the substrate and one of the film.", "contact_potential_eV": "The film's work function less the substrate's, on the bare faces that join."}, "search": ["the learned potential PET-MAD, with D3's dispersion, relaxed 32 placings of 2 pairs of endings, and has a work of separation of 2.92 J/m² for this one", "ScAl₃ ends, before relaxing and in one cell of its face, in ScAl, Al₂ at 2.0 Å", "YSi₂ ends, before relaxing and in one cell of its face, in Si, Y at 1.2 Å, Si at 2.3 Å"], "other_endings": ["in the same DFT with ScAl₃ ending in Al₂, ScAl at 2.0 Å, which ranks 0.39 J/m² behind: contact potential +0.20 eV and work of separation 2.36 J/m², with a bare work function of 4.41 eV for ScAl₃ and Si–Al nearest across (its joined cell's furthest atom, of Si, moved 0.22 Å)"], "bonding": "shortest distance across 2.61 Å (Si–Al, the film's atom first); contacts within 1.17 times their covalent radii and 0.7 Å of both atoms' shortest: Si–Al 12.0 per nm² at 2.61 Å, Si–Sc 12.0 per nm² at 2.71 Å", "structure": {"cell_A": [[4.079, 0.0, 0.0], [0.0, 4.079, 0.0], [0.0, 0.0, 38.4]], "symbols": "Al Al Sc Al Al Al Sc Al Al Al Sc Al Si Y Si Si Y Si Si Y Si Si Y Si", "substrate_atoms": 12, "positions_from_the_learned_potential_A": [[0.0, 2.04, 6.89], [2.04, 0.0, 6.89], [4.08, 4.08, 8.99], [2.04, 2.04, 8.93], [4.08, 2.04, 11.02], [2.04, 0.0, 11.02], [0.0, 4.08, 13.06], [2.04, 2.04, 13.05], [0.0, 2.04, 15.08], [2.04, 4.08, 15.09], [0.0, 4.08, 17.07], [2.04, 2.04, 17.21], [4.07, 4.08, 31.51], [2.04, 2.04, 30.43], [0.0, 0.0, 29.24], [2.04, 4.08, 28.06], [4.08, 2.04, 26.86], [2.04, 4.07, 25.75], [0.0, 0.0, 24.6], [2.04, 2.04, 23.47], [0.01, 4.07, 22.27], [2.05, 0.01, 21.15], [0.0, 2.04, 20.0], [2.04, 4.08, 18.83]], "relaxed_positions_A": [[0.0, 2.04, 6.89], [2.04, 0.0, 6.89], [4.08, 4.08, 8.99], [2.04, 2.04, 8.93], [4.08, 2.04, 11.02], [2.04, 0.0, 11.02], [-0.0, 4.08, 13.09], [2.04, 2.04, 13.08], [0.0, 2.04, 15.12], [2.04, 4.08, 15.1], [0.0, 4.08, 17.11], [2.04, 2.04, 17.26], [4.07, 4.08, 31.45], [2.04, 2.04, 30.36], [0.0, 0.0, 29.17], [2.04, 4.08, 27.99], [4.08, 2.04, 26.8], [2.04, 4.07, 25.69], [0.0, 0.0, 24.54], [2.04, 2.04, 23.46], [0.0, 4.07, 22.26], [2.04, 0.0, 21.2], [0.0, 2.04, 20.07], [2.04, 4.08, 18.89]], "largest_force_eV_per_A": 0.021}, "run_times": ["structure search with the learned potential PET-MAD and D3 (24 atoms): 77 s on 16 vCPUs (AMD EPYC).", "r²SCAN+rVV10 relaxation of a slab in our DFT code, 5 runs (12 to 24 atoms): 21 to 40 s each on 16 vCPUs (AMD EPYC).", "r²SCAN+rVV10 single point of a slab in our DFT code, 5 runs (12 to 24 atoms): 6 to 32 s each on 16 vCPUs (AMD EPYC, Intel Xeon)."]}